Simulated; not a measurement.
{"formula": "CsNpBS4", "space_group": "P2_1/m", "property": "electric field gradients and quadrupole couplings", "method": {"name": "r²SCAN", "program": "dft", "known_error": "In our tests on 74 crystals, none a known magnet or with a U, 83 quadrupole couplings lay typically 10% from the measured ones, but small ones can be far off, and in four salts with nearly degenerate d orbitals Fe's Mössbauer splittings were mostly 1.6 to 3 times too large."}, "notes": ["The gradients are for atoms at rest. Vzz is the tensor's principal value of largest size. A coupling is the size of eQVzz/h, for the isotope's tabulated quadrupole moment Q (Stone, IAEA, INDC(NDS)-0833, 2021). A site's number counts its element's sites in the structure's order.", "Spin–orbit coupling is left out, which can move the gradients at and beside Np. In our tests it moved some heavy elements' by next to nothing, and Bi's in Bi₂Se₃ by over half.", "The gradients are those of the magnetic state, whose order, uneven filling of the orbitals or slight distortion can give a site a gradient or an asymmetry that the structure's symmetry forbids. Where it makes a site's atoms differ, the largest is given. An NQR line leaves out the hyperfine field of that order, which would split it.", "The remaining notes are on the crystal's structure and ground state.", "A partly filled 5f shell has several states in r²SCAN, and a calculation can end in one that is up to 0.1 eV per atom above the lowest, with another gap and another ranking of the magnetic orders.", "The ground state's moments on neptunium are the spins alone, without the orbital moments that spin–orbit coupling brings. The real moments on neptunium, and their order, may be quite different, or they may vanish.", "r²SCAN puts the filled 5f levels of neptunium too high and the empty ones too low, so the real gap may be much wider than r²SCAN's.", "r²SCAN can choose the wrong magnetic order, or give one to a crystal that really has none."], "caution": "Some of these results are doubtful; see the notes after them.", "values": {"sites": {"Cs": {"Vzz_1e21_V_per_m2": 7.75, "asymmetry": 0.02, "isotope": "133Cs", "quadrupole_coupling_size_MHz": 0.643, "highest_NQR_line_MHz": 0.138}, "Np": {"Vzz_1e21_V_per_m2": null}, "B": {"Vzz_1e21_V_per_m2": -0.2, "asymmetry": 0.77, "Vzz_axis": "towards a neighbouring S", "isotope": "11B", "quadrupole_coupling_size_MHz": 0.197, "highest_NQR_line_MHz": 0.108}, "S1": {"Vzz_1e21_V_per_m2": 6.64, "asymmetry": 0.44, "isotope": "33S", "quadrupole_coupling_size_MHz": 11.1, "highest_NQR_line_MHz": 5.75}, "S2": {"Vzz_1e21_V_per_m2": 9.43, "asymmetry": 0.2, "isotope": "33S", "quadrupole_coupling_size_MHz": 15.8, "highest_NQR_line_MHz": 7.97}, "S3": {"Vzz_1e21_V_per_m2": 7.32, "asymmetry": 0.11, "isotope": "33S", "quadrupole_coupling_size_MHz": 12.3, "highest_NQR_line_MHz": 6.15}}}, "structure": {"cell": {"a": 6.036, "b": 6.41, "c": 9.234, "beta": 106.06}, "sites": [["Cs", "2e", 0.2295, 0.25, 0.4345], ["Np", "2e", 0.6886, 0.25, 0.9539], ["B", "2e", 0.1485, 0.25, 0.8359], ["S", "2e", 0.1582, 0.25, 0.0479], ["S", "2e", 0.8395, 0.25, 0.7077], ["S", "4f", 0.3191, 0.0072, 0.8005]], "relaxed_in": "r²SCAN", "starting_structure": "a calculated one from the Alexandria database"}, "ground_state": {"method": "r²SCAN", "program": "dft", "energy_above_hull_meV_per_atom": 26, "magnetic_order": "ferromagnetic", "kind_of_order_is_decided_in_this_method": false}, "notes_on_the_results": {"notes": ["In 10²¹ V/m², Vzz comes out as −29.7 (asymmetry 0.91) at Np. That isn't given as a value, since the f shell may be partly filled, and this calculation can't be relied on for which of its orbitals are filled.", "By Löwdin's projections, B's p orbital along the axis of Vzz holds 0.80 electrons, and the two across it 0.76 each on average. These counts move charge from anions to cations, so they compare only between sites with like neighbours, and to about 0.03 electron. In our tests an imbalance of under 0.2 electron followed the gradient poorly.", "Where the asymmetry is near 1, Vzz's sign and axis say little.", "The remaining notes are on the crystal's structure and ground state.", "The magnetic order is undecided, since the lowest states are too close to rank with confidence."]}, "run_times": {"this_property": ["r²SCAN single point with electric field gradients (14 atoms, 120 k-points, spin-polarised): 58 s on 16 vCPUs (Intel Xeon).", "r²SCAN single point (14 atoms, 120 k-points, spin-polarised): 23 s on 16 vCPUs (AMD EPYC).", "Together these used 22 vCPU-minutes."]}}